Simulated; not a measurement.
{"series": "Capture at the levels of v_Ge in germanium", "what_changes": "the charge", "about": "These values are gathered from the members' own records, and the series may have further members that aren't given here. A pair of members is compared in the methods that have both. The methods disagree on it if two put it in opposite orders, each by more than any stated margin, and it's otherwise too close to tell if one is within that margin. Signs are counted likewise. A percentage is null where the mean size is within the margin. Agreement between methods doesn't show that they're right.", "quantities": [{"quantity": "the level above the valence band, in eV", "methods_and_checks": ["DFT, in supercells of 120 to 224 sites, with the screened hybrid HSE06, r²SCAN with 1/ε∞ of exact exchange (DD-r²SCAN), the middle-range hybrid HISS and plain r²SCAN. Each has its own band edges and its own curves, along the line between the two charges' minima. A small v is a vacancy. HSE06's levels passed their lab check, missing 55 measured ones, mostly in Si, Ge and GaN, by 0.13 eV on average (10% of the gap), while HISS's and r²SCAN's failed it. HSE06's differences within a host missed by 0.14 eV, nearly their own mean size, its only three in oxides were about 0.4 eV too shallow, and no gate oxide or silicon nitride was checked."], "members": [{"member": "(0/-1)", "note": "Its own record has further notes.", "HSE06": 0.22, "DD-r²SCAN": 0.21, "HISS": 0.33, "r²SCAN": 0.15}, {"member": "(-1/-2)", "note": "Its own record has further notes.", "HSE06": 0.33, "DD-r²SCAN": 0.34}, {"member": "(-2/-3)", "note": "Its own record has further notes. It's outside the gap in r²SCAN.", "HSE06": 0.59, "DD-r²SCAN": 0.58, "HISS": 0.79, "r²SCAN": 0.48}, {"member": "(-3/-4)", "note": "It's outside the gap in DD-r²SCAN and r²SCAN.", "HSE06": 0.73, "DD-r²SCAN": 0.73, "HISS": 0.94, "r²SCAN": 0.62}], "agreement": {"all methods": {"on_each_member's_sign": {"disagree": 0}, "on_each_pair's_order": {"agree": 6, "disagree": 0}}, "DD-r²SCAN against HSE06": {"on_each_member's_sign": {"disagree": 0}, "on_each_pair's_order": {"agree": 6, "disagree": 0}, "mean_difference": -0.0025, "mean_absolute_difference_as_percent_of_the_mean_size": 1.6, "mean_absolute_difference_in_changes_between_members_as_percent_of_their_mean_size": 3.9}, "HISS against HSE06": {"on_each_member's_sign": {"disagree": 0}, "on_each_pair's_order": {"disagree": 0}, "mean_difference": 0.173, "mean_absolute_difference_as_percent_of_the_mean_size": 33.8, "mean_absolute_difference_in_changes_between_members_as_percent_of_their_mean_size": 19.6}, "r²SCAN against HSE06": {"on_each_member's_sign": {"disagree": 0}, "on_each_pair's_order": {"disagree": 0}, "mean_difference": -0.0967, "mean_absolute_difference_as_percent_of_the_mean_size": 18.8, "mean_absolute_difference_in_changes_between_members_as_percent_of_their_mean_size": 7.8}}}, {"quantity": "the mean of the two charges' relaxation energies, in eV", "methods_and_checks": ["DFT, in supercells of 120 to 224 sites, with the screened hybrid HSE06, r²SCAN with 1/ε∞ of exact exchange (DD-r²SCAN), the middle-range hybrid HISS and plain r²SCAN. Each has its own band edges and its own curves, along the line between the two charges' minima. A small v is a vacancy. These missed their lab check: 20 in HSE06, mostly in GaN, were too large by 0.17 eV on average (53% of their mean), as an offset and not a factor, though changes within a host were good to 28%."], "members": [{"member": "(0/-1)", "note": "Its own record has further notes."}, {"member": "(-1/-2)", "note": "Its own record has further notes."}, {"member": "(-2/-3)", "note": "Its own record has further notes."}, {"member": "(-3/-4)"}]}, {"quantity": "the classical barrier to capturing an electron, in eV, where the level is in the gap and the curves give one under 2.5", "methods_and_checks": ["DFT, in supercells of 120 to 224 sites, with the screened hybrid HSE06, r²SCAN with 1/ε∞ of exact exchange (DD-r²SCAN), the middle-range hybrid HISS and plain r²SCAN. Each has its own band edges and its own curves, along the line between the two charges' minima. A small v is a vacancy. These missed their lab check: half of 16 in HSE06 were 0.12 to 2.3 eV where the measured activation energy is under 0.09, so a high one doesn't show that the real capture is slow."], "members": [{"member": "(0/-1)", "note": "Its own record has further notes. HSE06's, HISS's and r²SCAN's rest on an extended curve."}, {"member": "(-1/-2)", "note": "Its own record has further notes."}, {"member": "(-2/-3)", "note": "Its own record has further notes. HSE06's, DD-r²SCAN's and HISS's rest on an extended curve.", "DD-r²SCAN": 0.01}, {"member": "(-3/-4)", "HSE06": 0.0, "HISS": 0.0}]}, {"quantity": "the classical barrier to capturing a hole, in eV, where the level is in the gap and the curves give one under 2.5", "methods_and_checks": ["DFT, in supercells of 120 to 224 sites, with the screened hybrid HSE06, r²SCAN with 1/ε∞ of exact exchange (DD-r²SCAN), the middle-range hybrid HISS and plain r²SCAN. Each has its own band edges and its own curves, along the line between the two charges' minima. A small v is a vacancy. These missed their lab check: half of 16 in HSE06 were 0.12 to 2.3 eV where the measured activation energy is under 0.09, so a high one doesn't show that the real capture is slow."], "members": [{"member": "(0/-1)", "note": "Its own record has further notes. HSE06's rests on an extended curve."}, {"member": "(-1/-2)", "note": "Its own record has further notes. HSE06's rests on an extended curve."}, {"member": "(-2/-3)", "note": "Its own record has further notes. HSE06's is not found, as too few points count."}, {"member": "(-3/-4)", "note": "HSE06's is over 2.5."}]}]}